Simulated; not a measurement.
{"formula": "HfZrON2", "space_group": "I4mm", "property": "Seebeck coefficient against doping and temperature", "of": {"carriers": "holes"}, "method": {"name": "Boltzmann equation at a constant relaxation time, on HSE06's bands with spin–orbit coupling, as our own script fitted them to its levels and r²SCAN's", "program": "The DFT code and BoltzTraP2 26.3.1", "known_error": "In our only tests with gaps over 1 eV in r²SCAN, on three oxides and TiCoSb, whose gaps reach 2.2 eV, it fell short of all 14 measured coefficients, typically by a third."}, "notes": ["BoltzTraP2 interpolated the bands from 490 k-points that symmetry leaves distinct, and misses further points near the edges by about 1 meV.", "Each mass is that of one parabolic band with as many holes and the same conductivity or Seebeck coefficient.", "While one sign of carrier conducts, the coefficient depends on how the relaxation time changes with energy, and not on its length. The second set of values has scattering in proportion to the density of states, which in doped crystals missed measurements by more, nearly always falling short, and sometimes had the wrong sign.", "Doping only moves the Fermi level in the static crystal's bands, which is crude at 10²¹ per cm³. Phonon drag and polarons are left out, and whether the crystal can be so doped or so heated isn't calculated.", "The remaining notes are on the crystal's structure and ground state.", "The gap in r²SCAN is typically 20 to 30% too narrow, by our tests."], "caution": "Some of these results are doubtful; see the notes after them.", "values": {"net_doping_per_cm3": [1e+18, 1e+19, 1e+20, 1e+21], "seebeck_coefficient_microvolt_per_K": {"300 K": [679, 481, 282, 93], "600 K": [740, 541, 343, 148], "900 K": [775, 577, 378, 182]}, "seebeck_coefficient_with_scattering_by_density_of_states_microvolt_per_K": {"300 K": [668, 470, 273, 86], "600 K": [728, 530, 332, 136], "900 K": [761, 563, 364, 167]}, "seebeck_coefficient_by_axis_microvolt_per_K": {"a": {"300 K": [679, 481, 282, 93], "600 K": [740, 541, 343, 148], "900 K": [775, 576, 378, 181]}, "c": {"300 K": [683, 485, 290, 117], "600 K": [787, 589, 392, 208], "900 K": [847, 648, 451, 256]}}, "conductivity_over_relaxation_time_1e18_per_ohm_m_s": {"300 K": [0.043, 0.43, 4.3, 42], "600 K": [0.041, 0.41, 4.1, 40], "900 K": [0.039, 0.39, 3.9, 38]}, "conductivity_over_relaxation_time_by_axis_1e18_per_ohm_m_s": {"a": {"300 K": [0.065, 0.65, 6.5, 62], "600 K": [0.062, 0.62, 6.2, 60], "900 K": [0.059, 0.59, 5.9, 57]}, "c": {"300 K": [0.00039, 0.0039, 0.039, 0.41], "600 K": [0.00045, 0.0045, 0.045, 0.51], "900 K": [0.00057, 0.0057, 0.058, 0.65]}}, "fermi_level_below_the_valence_band_top_eV": {"300 K": [-0.15, -0.09, -0.03, 0.07], "600 K": [-0.34, -0.22, -0.1, 0.06], "900 K": [-0.54, -0.36, -0.18, 0.03]}, "conductivity_mass_in_electron_masses": {"300 K": [0.65, 0.65, 0.65, 0.67], "600 K": [0.68, 0.68, 0.68, 0.7], "900 K": [0.71, 0.71, 0.72, 0.74]}, "seebeck_mass_in_electron_masses": {"300 K": [4.2, 4.2, 4.1, 3.3], "600 K": [3.4, 3.4, 3.3, 3.0], "900 K": [3.0, 3.0, 2.9, 2.7]}, "highest_power_factor_over_relaxation_time_1e10_W_per_m_K2_s": {"300 K": 46, "600 K": 89, "900 K": 130}, "doping_at_that_power_factor_per_cm3": {"300 K": 4e+20, "600 K": 8e+20, "900 K": 1e+21}, "seebeck_coefficient_at_that_power_factor_microvolt_per_K": {"300 K": 168, "600 K": 170, "900 K": 182}, "gap_of_these_bands_eV": 2.84}, "structure": {"cell": {"a": 4.001, "c": 10.955}, "sites": [["Hf", "2a", 0, 0, 0], ["Zr", "2a", 0, 0, 0.3565], ["O", "2a", 0, 0, 0.1773], ["N", "4b", 0, 0.5, 0.4302]], "relaxed_in": "r²SCAN", "starting_structure": "a calculated one from the Open Quantum Materials Database"}, "ground_state": {"method": "r²SCAN", "program": "dft", "energy_above_hull_meV_per_atom": 50, "magnetic_order": "none"}, "notes_on_the_results": {"notes": ["The bands are r²SCAN's, corrected by a fit to HSE06's own levels at 60 k-points. Near the edges the fit misses a point that is left out of it by about 2 meV, on average.", "The bands have a gap of 2.84 eV, against a gap of 2.18 eV in r²SCAN with spin–orbit coupling.", "Within 0.3 eV of their top, the valence bands have maxima at a point near k = (0.24, 0.24, 1) (4 valleys) and at Γ (one valley, 0.28 eV lower). Here k is in the reciprocal axes of the conventional cell. Valleys with a barrier of under 15 meV between them count as one.", "The values without an axis are for grains of all orientations side by side. It can conduct under 5% as well along c as it does at best, so the coefficient there is of little use.", "The highest power factor is sought among the dopings of 10¹⁷ to 10²¹ per cm³ that give the coefficient the carriers' own sign, and leave the Fermi level within 0.5 eV of the gap. At 900 K it is still rising at one of those limits.", "The remaining notes are on the crystal's structure and ground state.", "The crystal's relaxation began in space group Cm with 5 atoms in the primitive cell, and ended within 0.03 Å of the higher symmetry of space group I4mm."]}, "run_times": {"this_property": ["r²SCAN+SOC single point with band energies, 4 runs (5 atoms, 128 k-points): from 8 s (bands at 12 k-points) to 13 s (bands at 9 k-points) on 4 vCPUs, summing to 47 s.", "r²SCAN+SOC single point with band energies, 3 runs (5 atoms, 128 k-points): from 10 s (bands at 126 k-points) to 16 s (bands at 208 k-points) on 16 vCPUs (AMD EPYC), summing to 36 s.", "Gaussian-process model of a hybrid's correction to the bands, 3 runs: 2 s each on 4 vCPUs (AMD EPYC), summing to 6 s.", "HSE06+SOC single point with band energies, 2 runs (5 atoms, 75 k-points, light settings): 42 s (bands at 28 k-points) and 46 s (bands at 20 k-points) on 16 vCPUs (AMD EPYC).", "BoltzTraP2, band interpolation and Boltzmann transport (5 atoms, 8 bands, 490 irreducible k-points): 5 s on 4 vCPUs (AMD EPYC).", "BoltzTraP2, band interpolation and search for valleys (5 atoms, 8 bands, 490 irreducible k-points): 4 s on 4 vCPUs (AMD EPYC).", "Together these used 37 vCPU-minutes."]}}